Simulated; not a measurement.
{"formula": "Ba2AuIn4Ga3", "space_group": "P-4m2", "property": "optical response and colour of a metal", "method": {"name": "r²SCAN", "program": "dft", "known_error": "In our tests on 21 metals, its reflectance near 633 nm missed the measured one by 4 percentage points in the median, but by 19 to 28 in copper, TiN and AuAl₂, and in an earlier test by 38 in VN."}, "notes": ["The spectrum is that of independent particles, without local fields or spin–orbit coupling. The free electrons' damping isn't calculated, but taken as 0.1 eV. The transitions between bands are smeared by 0.1 eV, and their lifetimes, which would smooth peaks and dips, are left out.", "A reflectance is a flat surface's at normal incidence, and the colour is that of its mirror reflection in daylight. They and ε are means over polarisations. The film is free-standing and has that mean ε, and the sunlight is AM1.5G. The sphere is far smaller than the wavelength, and a value for a range is a mean over photon energy.", "The lowest plasmon is taken as the first energy at which ε₁ rises through zero with an ε₂ under 2, or under 5 if that zero is sharp. The strongest peak of energy loss can lie far higher. Over 8 eV ε₁ often grazes zero, so the plasmon can be many eV wide, and another zero could have counted. Its energy hasn't been tested against measurement."], "values": {"unscreened_plasma_energy_of_free_electrons_eV": 4.32, "least_unscreened_plasma_energy_over_polarisations_eV": 2.96, "polarisation_of_plasmon_and_onset": "across c", "lowest_plasmon_eV": 10.93, "interband_onset_eV": null, "reflectance_percent": {"450 nm": 59, "550 nm": 59, "633 nm": 60, "650 nm": 60}, "permittivity_at_633_nm": {"ε1": -4.6, "ε2": 23}, "interband_ε2": {"0.5 eV": 63, "0.75 eV": 31, "1 eV": 21, "1.25 eV": 20, "1.5 eV": 25, "2 eV": 22, "3 eV": 15, "5 eV": 5.0}, "plasmonic_quality_−ε1/ε2_at_633_nm": 0.2, "colour_CIELAB": {"L*": 81, "a*": 1, "b*": 0, "C*": 1}, "sunlight_absorbed_by_an_opaque_piece_percent": 38, "daylight_through_a_10_nm_film_percent": 21, "width_of_hyperbolic_range_eV": 0.0, "absorption_of_a_small_sphere_in_water_um2_per_um3": {"400 to 700 nm": 14, "700 to 1350 nm": 5.6}, "mean_interband_ε2_from_800_to_2500_nm": 29}, "structure": {"cell": {"a": 4.784, "c": 11.483}, "sites": [["Ba", "2g", 0, 0.5, 0.2438], ["Au", "1a", 0, 0, 0], ["In", "1c", 0.5, 0.5, 0.5], ["In", "1d", 0, 0, 0.5], ["In", "2g", 0, 0.5, 0.8754], ["Ga", "1b", 0.5, 0.5, 0], ["Ga", "2g", 0, 0.5, 0.6369]], "relaxed_in": "r²SCAN", "starting_structure": "a calculated one from the Alexandria database"}, "ground_state": {"method": "r²SCAN", "program": "dft", "energy_above_hull_meV_per_atom": 45, "magnetic_order": "none"}, "notes_on_the_results": {"notes": ["The free electrons' plasma energy is 4.32 eV (4.9 across c and 3.0 along c). The plasmon is given for light polarised across c, where the crystal conducts best. That polarisation's ε₁ first rises through zero at 1.32 eV, but with an ε₂ of 22 that is too damped to count as a plasmon. The lowest zero that is sharp, or has little loss, is the plasmon at 10.93 eV.", "Up to 8 eV, the mean ε₂ of the transitions between bands has a local peak of 29 at 1.7 eV. For light polarised across c, the ε₂ of the transitions between bands is already over 1 at 0.3 eV, the lowest energy that is looked at, so no onset is given. A clear window, in which it stays under 1 just above the plasmon, is looked for only where the plasmon lies under 5 eV.", "At 633 nm, depending on the polarisation, it reflects 62% across c and 56% along c, a contrast of 6 points.", "The absorption of a small sphere of it in water has no strong, clear peak between 0.5 and 5 eV, but rises to 109 μm² per μm³ by 5 eV. The sphere's plasmon needs ε₁ near −3.5 and a small ε₂.", "From 1.65 eV to 1.92 eV, ε₁ is negative for one polarisation and positive for another, and that is the widest of several such stretches. But to count as hyperbolic it has to be larger in size than ε₂ in both, and no such range is 0.05 eV wide. Within that stretch it comes nearest at 1.72 eV, where ε is −4.7 + 31i across c and 2.4 + 23i along c."]}, "run_times": {"this_property": ["r²SCAN single point with independent-particle optics (10 atoms, 256 k-points, 128-point k-mesh for the optics, 149 bands, k·p interpolation between the k-points): 2.1 min on 4 vCPUs (AMD EPYC)."]}}